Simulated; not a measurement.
{"formula": "CaY2PtO6", "space_group": "P2_1/c", "property": "band gap under pressure", "method": {"name": "r²SCAN, from cells of slightly less and more volume with the shape and atoms relaxed, at 0 K", "program": "dft", "known_error": "In our tests of r²SCAN on nine mostly stiff crystals without moments, the gap's dE/d ln V was on average 1.0 eV from the measured one and its dE/dP 7 meV per GPa, though a soft crystal's error per GPa can be many times that."}, "notes": ["The slopes leave out spin–orbit coupling, which can change them.", "The remaining notes are on the crystal's structure and ground state.", "In our tests on compounds of Rh, Ir, Pd, Pt or Au with oxygen or a halogen, the gap in r²SCAN was typically 30 to 50% narrower than HSE06's, which may itself be too wide."], "caution": "Some of these results are doubtful; see the notes after them.", "values": {"gap_slope_with_pressure_meV_per_GPa": 17.0, "gap_slope_with_log_volume_eV": -2.4, "least_direct_gap_slope_with_log_volume_eV": null, "hydrostatic_bulk_modulus_GPa": 141}, "structure": {"cell": {"a": 5.464, "b": 5.833, "c": 9.645, "beta": 124.56}, "sites": [["Ca", "2a", 0, 0, 0], ["Y", "4e", 0.2663, 0.0662, 0.7436], ["Pt", "2d", 0.5, 0, 0.5], ["O", "4e", 0.1279, 0.0734, 0.2694], ["O", "4e", 0.2555, 0.6775, 0.0589], ["O", "4e", 0.4121, 0.2095, 0.0812]], "relaxed_in": "r²SCAN", "starting_structure": "a guess, made by putting other elements into a known structure and scaling its cell"}, "ground_state": {"method": "r²SCAN", "program": "dft", "energy_above_hull_meV_per_atom": 67, "band_gap_eV": 2.64, "band_gap_with_spin_orbit_eV": 2.58, "magnetic_order": "none"}, "notes_on_the_results": {"notes": ["With 2% less and more volume (steps of 0.02 in ln V), and the shape and atoms relaxed, the pressure changes by +3.17 and −2.47 GPa, which is a bulk modulus of 141 GPa. Each 1% of volume changes a by 0.29%, b by 0.23% and c by 0.58%, and the angles too.", "The r²SCAN gap changes by +52 meV when squeezed and by −44 meV when stretched, so dE/d ln V is −2.40 eV and dE/dP is 17.0 meV per GPa.", "The least direct gap changes by +55 meV when squeezed and by −37 meV when stretched. Those make no single slope. The squeezed side alone gives a dE/d ln V of −2.73 eV and the stretched side −1.86, and neither counts as a result."]}, "run_times": {"this_property": ["r²SCAN relaxation in a fixed cell, 9 runs (20 atoms, 150 k-points): from 17 s to 25 s (both of those: 4 steps) on 16 vCPUs, summing to 3.2 min.", "r²SCAN single point with band energies, 3 runs (20 atoms, 36 k-points, bands at 57 k-points): 10 to 12 s each on 16 vCPUs (AMD EPYC), summing to 34 s.", "Together these used 61 vCPU-minutes."]}}